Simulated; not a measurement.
{"formula": "Ag2CuFeF7", "space_group": "C2/c", "property": "lattice thermal conductivity", "of": {"temperature_K": 600}, "method": {"name": "the phonons' Boltzmann equation with three-phonon, four-phonon and isotope scattering but none by spins, and wave-like tunnelling between branches, on forces from r²SCAN+U", "program": "The DFT code, phono3py 4.13 and FourPhonon 1.3, with our own scripts for the force constants", "known_error": "In our tests near 300 K, some in PBEsol, crystals that were too anharmonic for this method or had imaginary modes came out at 0.3 to 4 times the measured value."}, "notes": ["The crystal is taken as perfectly ordered, and any mixing of its elements on one kind of site, as in a solid solution, would usually lower the conductivity, and greatly if their masses differ widely.", "The forces are those of the antiferromagnetic state that was calculated, at 0 K. Heat that the spins carry is left out, and so is their scattering of phonons. That scattering would lower the lattice's part, above all where the spins are disordered. In our test at 300 K, MnF₂, MnO and MnTe, and NiO and Fe₂O₃ with a U, came out at 0.7 to 1.4 times their measured conductivities, but Cr₂O₃ at 3.4 times.", "An element's sites are numbered in the order in which the structure lists them.", "Wavevectors q are in the reciprocal axes of the conventional cell.", "The remaining notes are on the crystal's structure and ground state.", "r²SCAN+U can choose the wrong magnetic order, or give one to a crystal that really has none."], "caution": "Some of these results are doubtful; see the notes after them.", "values": {"conductivity_W_per_m_K": null}, "structure": {"cell": {"a": 12.566, "b": 7.474, "c": 7.552, "beta": 124.05}, "sites": [["Ag", "4a", 0, 0, 0], ["Ag", "4c", 0.25, 0.25, 0], ["Cu", "4d", 0.25, 0.25, 0.5], ["Fe", "4b", 0, 0.5, 0], ["F", "4e", 0, 0.5697, 0.25], ["F", "8f", 0.1156, 0.3073, 0.149], ["F", "8f", 0.1419, 0.3364, 0.5943], ["F", "8f", 0.1577, 0.0316, 0.4231]], "relaxed_in": "r²SCAN+U (U = 2.5 eV on Fe)", "starting_structure": "a guess, made by putting other elements into another crystal's structure, and relaxing or resizing it with learned potentials"}, "ground_state": {"method": "r²SCAN+U", "program": "dft", "energy_above_hull_meV_per_atom": 7, "magnetic_order": "antiferromagnetic"}, "notes_on_the_results": {"notes": ["The conductivity isn't settled, since in displacements as large as thermal motion's at 600 K the cubic forces are 32.5% of the harmonic ones, and we trust force constants of the lattice at rest only up to 30%. The fitted force constants give no imaginary phonon.", "Its phonons' widths are on average 34.1% of their frequencies, counting none as over 100%, where we trust this perturbation theory only up to 8%. Without four-phonon scattering, whose calculated rates are unsure once they are so high, the mean width would be 18.1%. The solution itself came to 0.83 W/(m K), as a mean over directions. That and the figures below may be far off, and count as no values. In our tests, crystals that were too anharmonic mostly came out at 0.4 to 0.9 times their measured conductivities, but CuI at 4 times. The force constants were fitted to the forces in 70 randomly displaced supercells, with Born charges found by perturbation theory with PBEsol+U, on the crystal as relaxed in that, with a U of 7 eV on Cu and 3.5 eV on Fe.", "By direction, the solution came to 0.98 W/(m K) along a, 0.82 along b and 0.86 along c, and its principal values are 0.67, 0.82 and 1.00. The lowest lies 15° from the normal to a and b.", "The heat capacity is 2.99 MJ/(m³ K). In displacements as large as classical thermal motion's, the cubic forces are 32% of the harmonic ones. The strongest bonds set that figure, which says little of a loosely held atom. Over all the modes, most of which carry little heat, the phonons' widths are on average 34.1% of their frequencies, and would be 18.1% without four-phonon scattering. Four-phonon collisions make 38% of the scattering of those that carry the heat.", "Half of the heat is carried by phonons below 150 cm⁻¹, and nine tenths below 487, in a spectrum that reaches 580. Half is carried by free paths of over 0.20 nm, in modes that hold 6.6% of the heat capacity. Half is carried by phonons that are faster than 1.6 km/s, and half by those that live longer than 0.12 ps. These medians follow whichever modes still carry the heat, so more scattering can raise them.", "By frequency, in steps of 100 cm⁻¹ from zero, the shares of the heat are 43, 12, 14, 13, 11 and 7%. By branch, counted from the lowest at each wavevector, the first 6 carry 11, 17, 3, 1, 1 and 1%, and the other 60 together 66%.", "These are the 8 modes with the largest shares of the heat on this mesh of 294 wavevectors, each with its number of equivalent wavevectors, its frequency, speed and lifetime, and their joint share: branch 2 at q = (0, 0, 1/7), ×2, 15 cm⁻¹, 1.9 km/s, 8.4 ps, 3.6%; branch 2 at q = (0, 1/7, 0), ×2, 14 cm⁻¹, 2.1 km/s, 6.5 ps, 2.6%; branch 2 at q = (0, 1/7, 1/7), ×4, 22 cm⁻¹, 2.0 km/s, 2.5 ps, 2.0%; branch 1 at q = (0, 1/7, 1/7), ×4, 19 cm⁻¹, 1.8 km/s, 2.7 ps, 1.6%; branch 1 at q = (1/3, 0, −1/7), ×2, 18 cm⁻¹, 1.7 km/s, 3.6 ps, 1.5%; branch 2 at q = (1/3, 0, −1/7), ×2, 19 cm⁻¹, 1.9 km/s, 2.8 ps, 1.4%; branch 1 at q = (0, 0, 1/7), ×2, 13 cm⁻¹, 1.7 km/s, 4.2 ps, 1.4%; branch 2 at q = (1/3, 1/7, −1/7), ×4, 25 cm⁻¹, 2.0 km/s, 1.5 ps, 1.3%. The modes nearest Γ also stand for the longer waves that the mesh misses, so their shares, and those of the lowest frequencies, depend on the mesh. The four-phonon rates are sampled at random, so the lifetime and share of a mode that is scattered mostly that way can be far off.", "It would be 13% higher without four-phonon scattering, the same with one isotope of each element, and the same by relaxation times. Tunnelling between modes gives 82% of it, or 0.68 W/(m K), which is left out of the shares of the heat above. In grains of 100 nm, whose walls scatter every phonon, it is 0.83 W/(m K), or 100% as much. That includes 0.68 W/(m K) of tunnelling, which was calculated again with the walls' scattering added to the modes' widths. Of the heat in those grains, tunnelling aside, half is carried below 159 cm⁻¹ and nine tenths below 487, and the lowest three branches carry 30%. With tunnelling, the conductivity within such a grain is 0.98 W/(m K) along a, 0.82 along b and 0.86 along c. Tunnelling isn't calculated again for the mean values without four-phonon scattering and with one isotope of each element, but is held at 0.68 W/(m K).", "By the fitted force constants, the lowest optical mode at Γ is 36 cm⁻¹, with 89% of its kinetic energy on Ag (77% on Ag1 and 11% on Ag2); and the lowest mode of the waves that double the cell, at q = (1/2, 1/2, 1/2), is 22 cm⁻¹, with 63% of its kinetic energy on Ag (41% on Ag1 and 22% on Ag2) and 36% on F (15% on F3 and 10% on F2). Under 40 cm⁻¹ the fit can be off by tens of cm⁻¹, and can hide a weak instability. A mode can be low because its atoms are heavy, so these shares needn't show which atom is held most loosely.", "At 600 K its phonons are strongly damped. Heat then also shifts their frequencies, which is left out, and can change the value by a third or more.", "A separate calculation of its harmonic spectrum, by frozen waves, found no imaginary mode at its own wavevectors.", "The remaining notes are on the crystal's structure and ground state.", "The crystal's relaxation began in space group Imma with 22 atoms in the primitive cell, and didn't keep that symmetry.", "The crystal has moments on Cu, which has no U, and in our tests on such compounds the gap in r²SCAN+U was typically a third of HSE06's."]}, "run_times": {"this_property": ["Drawing of randomly displaced supercells: 2 s on 4 vCPUs (AMD EPYC).", "r²SCAN+U single point, 74 runs (spin-polarised): from 24 s (66 atoms, 9 k-points) to 6.9 min (88 atoms, 12 k-points) on 16 vCPUs, summing to 1.8 h.", "PBEsol+U single point, 4 runs (22 atoms, spin-polarised): from 12 s (24 k-points, light settings) to 37 s (36 k-points) on 4 vCPUs, summing to 98 s.", "PBEsol+U single point (22 atoms, 5×5×5 k-mesh, spin-polarised): 21 s on 16 vCPUs (AMD EPYC).", "PBEsol+U search for the lowest filling of the orbitals, 2 runs (22 atoms, 2×2×2 k-mesh, spin-polarised, light settings): 16 to 36 s each on 4 vCPUs.", "PBEsol+U relaxation (22 atoms, 36 k-points, spin-polarised, 6 steps): 21 s on 16 vCPUs (AMD EPYC).", "PBEsol+U single point with band energies, 2 runs (22 atoms, 5×5×5 k-mesh, spin-polarised): 38 s (bands at 98 k-points) and 68 s (bands at 132 k-points) on 16 vCPUs (AMD EPYC).", "PBEsol+U DFPT permittivity and Born charges with their ground state (22 atoms, 75 k-points, further k-points of its own for the field's response, spin-polarised): 1.9 min on 16 vCPUs (AMD EPYC).", "phono3py and FourPhonon, phonon Boltzmann transport with three-phonon scattering and randomly sampled four-phonon processes, after a fit of force constants to given forces (22 atoms, 294 three-phonon q-points): 7.3 min on 16 vCPUs (AMD EPYC).", "Together these used 32 vCPU-hours."]}}